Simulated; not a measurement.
{"material": "an amorphous solid of 50.0% C, 50.0% Si by atoms, at 2.86 g/cm³", "nominal_atomic_percent": {"C": 50.0, "Si": 50.0}, "how_its_cells_were_made": "Learned potentials (NEPs) cooled 6 melts of about 100 atoms (starting temperature 3700 to 3900 K) at 32 to 140 K/ps, at the stated density. Of several coolings of each, the amorphous one of lowest energy was annealed by the learned potential PET-MAD. The amorphous ones were 5 from the NEP fitted to PBEsol. VASP, in r²SCAN+rVV10 without spin, then relaxed each glass's atoms at 0 K. Springs hindered gas molecules from forming while it was hot. The density is an input. So fast a quench leaves far more dangling bonds than a real film has, and the composition may really crystallise or unmix.", "remarks": ["Some of these results are doubtful; see the notes after them."], "cells": 5, "density": {"method": "It's an input.", "g_per_cm3": 2.86}, "pressure": {"method": "The static pressure at that density, in r²SCAN+rVV10 by our DFT code.", "known_error": "It was within 1.5 GPa of VASP's in 19 films. It depends on the quench, and isn't a prediction of a deposited film's stress.", "gpa": -7.8}, "thermal_conductivity": {"method": "Calculated by the harmonic theory of Allen and Feldman, in r²SCAN+rVV10 without spin, by our plane-wave PAW DFT code. That relaxed each cell's atoms again at its volume, to 0.003 eV/Å, and found its force constants by perturbation theory, at 500 eV and the k-point (¼, ¼, ¼). They were interpolated to 4×4×4 wavevectors, with the long-ranged forces of the Born charges. Those forces are left out in cell 2, where the filled and empty levels at that k-point, which may be a defect's, lie within 0.5 eV, and the levels there are smeared by 0.05 eV. A mode's diffusivity sums its couplings to the others by the heat flux, and we gave that sum's delta function a Gaussian's standard deviation of 1.7 to 1.8 meV, which is four spacings of the lower half of the modes. The modes have Bose–Einstein statistics, and the structure is frozen at every temperature. Anharmonicity, the long free paths of sound waves, any electrons' heat and a film's interfaces are left out.", "known_error": "It failed its check, and can read far too low. For 17 films of silicon nitride, silicon and carbon at room temperature, it gave a median 0.7 of the measured value, and 0.4 to 1.0 for eight in ten. It told them apart no better than one constant does. Hydrogenated silicon came out at a third of the measured value, and a bulk diamond-like carbon at under a tenth. Three carbon films read 0.8 to 1.5 at room temperature, and 0.4 to 0.9 at 100 K.", "numerical_tests": "In tests on ten networks' cells, more k-points moved the value at 300 K by 1% or less, and the Born charges' forces by up to 3%. Twice the atoms raised silicon's by 11%. VASP's force constants, with our own sum, agreed within about 1% in one cell.", "cautions": ["Some of these results are doubtful; see the notes after them."], "at_300_k_w_per_m_k": 1.51, "its_standard_error_over_the_cells": 0.03, "by_cell_at_300_k_w_per_m_k": {"1": 1.5, "2": 1.47, "3": 1.62, "4": 1.42, "5": 1.55}, "thermal_diffusivity_at_300_k_mm2_per_s": 0.712, "by_temperature_w_per_m_k": {"100 K": 0.577, "150 K": 0.943, "200 K": 1.21, "250 K": 1.39, "300 K": 1.51, "400 K": 1.67, "500 K": 1.76, "600 K": 1.81}, "notes_on_the_results": {"cautions": ["In every cell, halving or doubling the Gaussian changes the value at 300 K by 10 to 16%.", "In every cell, halving or doubling the Gaussian changes the value at 100 K by 22 to 31%."]}}, "minimum_thermal_conductivity": {"method": "Cahill and Pohl's formula, for comparison, with the speeds of sound from Voigt's averages of VASP's r²SCAN+rVV10 elastic constants. For those a learned potential proposed how the ions follow a strain.", "known_error": "For 17 films, the value at 300 K was a median 0.75 of the measured one, and 0.55 to 1.5 for eight in ten. It told them apart no better than one constant does.", "longitudinal_and_transverse_speeds_km_per_s": [10.6, 6.74], "at_300_k_w_per_m_k": 1.6, "at_high_temperature_w_per_m_k": 2.6}, "thermodynamics": {"method": "Our harmonic sums over the same r²SCAN+rVV10 modes of our DFT code, at constant volume.", "known_error": "They weren't checked against measurements. They leave out anharmonicity, expansion, the glass transition and the configurational entropy.", "heat_capacity_j_per_g_k": {"100 K": 0.155, "150 K": 0.325, "200 K": 0.489, "250 K": 0.629, "300 K": 0.743, "400 K": 0.904, "500 K": 1.0, "600 K": 1.07}, "vibrational_entropy_at_300_k_j_per_k_and_mole_of_atoms": 10.4, "zero_point_energy_mev_per_atom": 100.0}, "vibrations": {"method": "Our sums over the same harmonic r²SCAN+rVV10 modes and Allen–Feldman diffusivities of our DFT code, with the cells pooled. A participation ratio is 1 where all atoms share a mode's energy equally.", "known_error": "They weren't checked against measurements. In four cells of various glasses, VASP's wavenumbers agreed within about 5 cm⁻¹ (root mean square). So small a cell describes the lowest band poorly, and overstates a localised mode's participation ratio.", "columns": ["per cent of the modes", "their mean diffusivity in mm²/s", "per cent of the conductivity at 300 K", "their mean participation ratio at Γ", "per cent of the infrared intensity at Γ, by the Born charges of cells 1, 3, 4 and 5"], "by_wavenumber_per_cm": {"0 to 100": [0.6, 4.979, 6.5, 0.06, 0.0], "100 to 200": [4.5, 2.019, 20.2, 0.35, 0.7], "200 to 300": [13.6, 0.912, 25.8, 0.43, 1.2], "300 to 400": [16.6, 0.815, 25.3, 0.41, 1.8], "400 to 500": [11.8, 0.64, 12.4, 0.43, 3.2], "500 to 600": [11.3, 0.286, 4.5, 0.34, 9.8], "600 to 700": [12.7, 0.152, 2.1, 0.24, 22.9], "700 to 800": [12.8, 0.164, 1.8, 0.21, 35.6], "800 to 900": [10.0, 0.157, 1.1, 0.16, 16.9], "900 to 1000": [4.9, 0.092, 0.2, 0.08, 6.2], "1000 to 1100": [1.1, 0.018, 0.0, 0.02, 1.5], "1100 to 1200": [0.1, 0.005, 0.0, 0.02, 0.1], "1300 to 1400": [0.1, 0.0, 0.0, 0.02, 0.0]}}, "dielectric_response": {"method": "Perturbation theory in r²SCAN+rVV10 by our DFT code, on a shifted 2×2×2 mesh, with the ions' part from the harmonic modes at Γ. One soft mode can dominate that part in a cell, so these are medians over cells 1, 3, 4 and 5.", "known_error": "These weren't checked against measurements, and defect levels in a quenched cell's gap can inflate them. In 16 cells the electronic constant was a median 7% above that of a method in VASP, and the static one 11%.", "electronic_dielectric_constant": 8.6, "static_dielectric_constant": 13.7, "mean_born_charges_e": {"C": -2.72, "Si": 2.72}}, "notes_on_the_results": {"remarks": ["1 of the 6 melts ended with crystallites or stacked layers, and is left out."]}, "run_times": ["melt and quenches on learned NEPs in LAMMPS, and an anneal on PET-MAD-S 1.6, 6 runs (100 atoms): 2,243 to 5,407 s each on 4 vCPUs (AMD EPYC, Intel Xeon).", "r²SCAN+rVV10 relaxation, perturbation theory with a field and Allen–Feldman sums in our DFT code, 4 runs (100 atoms): 549 to 642 s each on 16 vCPUs (AMD EPYC).", "r²SCAN+rVV10 relaxation, perturbation theory and Allen–Feldman sums in our DFT code (100 atoms): 549 s on 16 vCPUs (AMD EPYC)."]}